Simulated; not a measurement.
{"formula": "Pu3CSb", "space_group": "Pm-3m", "property": "relaxed structure and formation energy", "method": {"name": "r²SCAN", "program": "dft", "known_error": "On compounds of Pa to Cm in our tests, with or without rVV10, it missed over 50 measured formation enthalpies by 0.07 to 0.08 eV per atom and 147 volumes by 2.2% on average."}, "notes": ["A learned potential took the relaxation's first steps, and DFT finished it. No distortion of lower symmetry was looked for, except any that an order of spins or orbitals brings, so the crystal may be unstable against one.", "The values with spin–orbit coupling rest on a further run, with no atom moved and the spins started along c. All the others leave it out. With Pa to Cm we haven't tested the coupling's effect on the formation energy against measurement, and it can differ much between functionals and between programs.", "The hull is built from a list of measured and predicted phases of these elements, in the same method. Most of those were relaxed by a learned potential and then loosely by DFT, which in a few left the potential's cell as it was.", "In our tests the cohesive energies of Th to Cm missed by up to 1 eV per atom.", "The density takes Pu's mass number as 244.", "The states at the Fermi level are averaged over about 0.1 eV.", "Our list of phases has no other structure of this formula, so none was compared.", "A partly filled 5f shell has several states in r²SCAN, and a calculation can end in one that is up to 0.1 eV per atom above the lowest, with another gap and another ranking of the magnetic orders. In our tests, r²SCAN's volumes for metals with moments on plutonium ran from 6% too small to 10% too large.", "The moments on plutonium are the spins alone, without the orbital moment, which opposes the spin and is usually as large or larger. The real moments on plutonium, and their order, may be quite different, and in many such metals they vanish. With five 5f electrons plutonium's real moment is about 1 μB at most, and with six it is zero, so a larger spin here doesn't mean a larger real moment.", "Plutonium has no stable isotope, so this crystal is radioactive.", "DFT can miss strong correlation in the 5f bands of plutonium, so the real states at the Fermi level may be quite different.", "r²SCAN can give a metal moments that are too large, or that the real one lacks, and can choose the wrong order."], "caution": "Some of these results are doubtful; see the notes after them.", "structure": {"cell": {"a": 4.924}, "sites": [["Pu", "3c", 0, 0.5, 0.5], ["C", "1b", 0.5, 0.5, 0.5], ["Sb", "1a", 0, 0, 0]], "relaxed_in": "r²SCAN", "before_relaxation": {"source": "a calculated one from the Open Quantum Materials Database", "space_group": "Pm-3m", "cell": {"a": 4.877}, "sites": [["Pu", "3c", 0, 0.5, 0.5], ["C", "1b", 0.5, 0.5, 0.5], ["Sb", "1a", 0, 0, 0]]}}, "values": {"formation_energy_eV_per_atom": -0.645, "energy_above_hull_meV_per_atom": 0, "cohesive_energy_eV_per_atom": 4.62, "band_gap_eV": 0.0, "states_at_fermi_level_per_eV_per_atom": 1.94, "unenhanced_sommerfeld_coefficient_mJ_per_K2_per_mol_of_atoms": 4.57, "density_g_per_cm3": 12.05, "volume_Å3_per_atom": 23.87, "magnetic_order": "ferromagnetic", "kind_of_order_is_decided_in_this_method": true, "net_moment_μB_per_formula_unit": 16.74, "formation_energy_with_spin_orbit_eV_per_atom": -0.63, "band_gap_with_spin_orbit_eV": 0.0, "states_at_fermi_level_with_spin_orbit_per_eV_per_atom": 1.07, "dimensions_of_bonding": 3, "is_polar": false, "nearest_neighbours_Å": {"Pu–C": 2.46, "Pu–Sb": 3.48}, "neighbours": {"Pu": "2 C at 2.46 Å (180° apart), 8 Pu at 3.48 Å and 4 Sb at 3.48 Å", "C": "6 Pu at 2.46 Å [CPu₆ octahedron]", "Sb": "12 Pu at 3.48 Å [cuboctahedron]"}, "lowest_mixture_of_other_formulas": [{"formula": "Pu3Sb", "space_group": "Pm-3m", "share_of_atoms": 0.4, "formation_energy_eV_per_atom": -0.69, "structure_is_from": "Alexandria"}, {"formula": "Pu4CSb2", "space_group": "I4/mmm", "share_of_atoms": 0.35, "formation_energy_eV_per_atom": -0.804, "structure_is_from": "Alexandria"}, {"formula": "Pu2C3", "space_group": "I-43d", "share_of_atoms": 0.25, "formation_energy_eV_per_atom": -0.281, "structure_is_from": "the Materials Project"}], "energy_above_that_mixture_meV_per_atom": -18}, "notes_on_the_results": {"notes": ["The formation energy is relative to distorted δ-Pu (not its usual form, antiferromagnetic in r²SCAN, unlike the real metal), graphite and rhombohedral Sb.", "The relaxed crystal is itself among the listed phases, one from OQMD.", "Spin–orbit coupling's change in the states at the Fermi level is so large that it may come from a sharp peak in the density of states, and is then unreliable."]}, "run_times": {"relaxation_and_ground_state": ["The learned potential PET-OMat, first guess at the structure, which DFT may not use (5 atoms): 16 s on 4 vCPUs (Intel Xeon).", "r²SCAN single point, 8 runs (spin-polarised): from 18 s (5 atoms, 5×5×5 k-mesh) to 2.3 min (10 atoms, 75 k-points) on 4 vCPUs (Intel Xeon), summing to 7.6 min.", "r²SCAN single point, 3 runs (spin-polarised): from 22 s (20 atoms, 64 k-points, light settings) to 1.7 min (10 atoms, 384 k-points) on 16 vCPUs, summing to 2.8 min.", "r²SCAN relaxation (5 atoms, 500 k-points, spin-polarised, 5 steps): 82 s on 4 vCPUs (Intel Xeon).", "r²SCAN relaxation, 5 runs (spin-polarised): from 53 s (5 atoms, 500 k-points, 5 steps) to 12 min (10 atoms, 192 k-points, 14 steps) on 16 vCPUs (Intel Xeon), summing to 26 min.", "r²SCAN single point with band energies (5 atoms, 686 k-points, bands at 100 k-points, spin-polarised): 53 s on 4 vCPUs (Intel Xeon).", "r²SCAN single point with density of states (5 atoms, 256 k-points, 2,048-point k-mesh for the density of states, spin-polarised): 29 s on 4 vCPUs (Intel Xeon).", "r²SCAN+SOC single point with density of states (5 atoms, 256 k-points, 2,048-point k-mesh for the density of states): 53 s on 16 vCPUs (AMD EPYC).", "Together these used 8.6 vCPU-hours."]}}